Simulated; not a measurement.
{"formula": "Cu2MgSiSeS3", "space_group": "Cm", "property": "piezoelectric response", "method": {"name": "r²SCAN, from the Berry phases and stresses of strained cells, the Born charges and the vibrations at Γ, at 0 K", "program": "dft", "known_error": "In our tests of r²SCAN on three crystals like wurtzite, d₃₃ was 2 to 20% from the measured one, and a soft crystal's coefficients, or those whose electrons' and atoms' parts largely cancel, can be much further off."}, "notes": ["The coefficients are the independent ones of one domain, in Voigt's notation, with x along a and y in the plane of a and b. e is for a held strain, and d for a free crystal.", "The remaining notes are on the crystal's structure and ground state.", "r²SCAN puts Cu's and Ag's filled d levels too high, so such a compound's gap is typically 0.6 to 1.1 eV too narrow, and can close."], "values": {"largest_longitudinal_e_C_per_m2": 0.31, "largest_longitudinal_d_pC_per_N": 3.7, "largest_shear_d_pC_per_N": 6.8, "size_of_hydrostatic_d_pC_per_N": 0.8, "largest_longitudinal_g_mV_m_per_N": 48.0, "largest_thickness_coupling_k2_percent": 0.9, "largest_shear_thickness_coupling_k2_percent": 1.6, "largest_clamped_film_e31f_C_per_m2": 0.33, "largest_harvesting_figure_GPa": 1.4, "e_C_per_m2": {"e11": 0.0, "e12": -0.01, "e13": -0.02, "e15": 0.2, "e24": -0.13, "e26": -0.02, "e31": 0.29, "e32": -0.26, "e33": 0.1, "e35": -0.02}, "d_pC_per_N": {"d11": 0.2, "d12": 0.1, "d13": -0.3, "d15": 4.8, "d24": -3.0, "d26": -1.1, "d31": 2.7, "d32": -4.1, "d33": 2.2, "d35": -0.6}, "elastic_constants_GPa": {"C11": 129, "C12": 46.9, "C13": 60.9, "C22": 128, "C23": 65.2, "C33": 95.9, "C44": 42.4, "C55": 41.1, "C66": 19.5, "C15": -0.4, "C25": -0.5, "C35": 0.0, "C46": -0.2}}, "structure": {"cell": {"a": 7.73, "b": 7.718, "c": 6.441, "beta": 126.28}, "sites": [["Cu", "4b", 0, 0.236, 0], ["Mg", "2a", 0.4921, 0, 0.4727], ["Si", "2a", 0.9837, 0, 0.4826], ["Se", "2a", 0.3494, 0, 0.746], ["S", "2a", 0.8867, 0, 0.7336], ["S", "4b", 0.3639, 0.2769, 0.234]], "relaxed_in": "r²SCAN", "starting_structure": "a calculated one from the Open Quantum Materials Database"}, "ground_state": {"method": "r²SCAN", "program": "dft", "energy_above_hull_meV_per_atom": 15, "magnetic_order": "none"}, "notes_on_the_results": {"notes": ["The longitudinal e is largest in size along (x, y, z) = (−0.76, 0.00, 0.65), at +0.31 C/m². Of that, −0.54 comes from the electrons with the atoms held, and +0.85 from the atoms' shifts.", "A plate's most nearly longitudinal thickness vibration has a coupling k² of up to 0.9%, with the plate's normal along (x, y, z) = (−0.73, 0.00, 0.69). Along it, the static permittivity with the cell held is 8.5, and the stiffness against stretching is 129 GPa. A shear thickness vibration's k² is up to 1.6%, with the normal along (x, y, z) = (−0.44, 0.53, 0.72). Its motion is along (x, y, z) = (0.77, 0.64, −0.03), with an e of 0.23 C/m² in size and a stiffness at zero field of 40.8 GPa. The static permittivity along that normal is 8.5.", "In a film that its substrate holds in the plane, the transverse coefficient e₃₁,f, which is the charge on its faces for a stretch in the plane, is up to 0.33 C/m² in size, with the film's normal along (x, y, z) = (−0.03, 0.00, 1.00). With that normal, e₃₁,f is −0.33 C/m² for a stretch along (x, y, z) = (0.00, 1.00, 0.00), against +0.22 for one across that. Of the −0.33, +0.46 comes from the electrons with the atoms held, and −0.79 from the atoms' shifts. The harvesting figure e₃₁,f²/ε is up to 1.4 GPa, with the normal along (x, y, z) = (−0.03, 0.00, 1.00), where the film's relative permittivity is 8.6.", "In size, the largest longitudinal d is 3.7 pC/N, along (x, y, z) = (−0.70, 0.00, 0.72). The largest voltage coefficient g of a plate with electrodes on its faces, which is d over the free crystal's permittivity, both along its normal, is 48.0 mV m/N, along (x, y, z) = (−0.70, 0.00, 0.71). The largest shear coefficient of any cut is 6.8 pC/N in size, with the field along (x, y, z) = (0.04, 0.00, 1.00), and the shear in the plane normal to the field. The hydrostatic coefficient, which is the polarisation that an equal pressure on all sides gives, is 0.8 pC/N in size."]}, "run_times": {"this_property": ["r²SCAN DFPT Γ-point phonons, permittivity and Born charges with their ground state (8 atoms, 100 k-points, 100-point k-mesh for the density and further k-points of its own for the field's response): 38 s on 16 vCPUs (AMD EPYC).", "r²SCAN single point with Berry-phase polarisation, 9 runs (8 atoms, 180 k-points): 30 to 60 s each on 4 vCPUs (AMD EPYC), summing to 6.2 min.", "Together these used 35 vCPU-minutes."]}}